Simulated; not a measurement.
{"material": "amorphous SiO₂/largely crystalline HfO₂ with an oxide layer of 75% B and 25% Sm", "family": "dipole layers between amorphous silica and largely crystalline hafnia", "design": {"dopant": "Sm", "codopant": "B", "share": 75}, "added_cations_1e14_per_cm2": {"B": 5.44, "Sm": 1.81}, "method": "Learned potentials made this structure. NEP89 quenched the two films, and PET-MAD relaxed them, and then, with every mass set to 25 u, melted the middle of the stack at 5000 K, held it at 3200 K for 4.5 ps, cooled it to 1400 K in 9 ps and then to 100 K, and relaxed it. r²SCAN in our DFT code at 500 eV (PAW, Γ point, dipole correction) then relaxed it for up to 12 steps, towards 0.12 eV/Å. Atoms tagged 0 stayed where the potentials put them, and those tagged 2 moved as one body. The undoped stacks' and crystalline oxides' values were calculated beforehand in our DFT code, with the same PAW files. A threshold shift is the vacuum step of a blank, which is the same stack with a layer of HfO₂, less this stack's. The learned potential is poor for open 4f shells, so it melted Y in place of Sm, and only the DFT relaxation tells the two apart. There Sm is trivalent, with its 4f electrons held in the core, so their levels are left out of the gap.", "check_against_measurements": "This method missed its check: for six elements, differences between mean shifts were 0.32 V off, where 0.25 was allowed and predicting no change gives 0.44. That supports a large change's direction, and not its size. The other quantities are unchecked. No measured shift was compared for B. No measured shift was compared for Sm.", "limits": "There is no silicon channel, gate metal or fixed charge, and the layer was put at the interface by hand. The potentials have no explicit long-range electrostatics. PET-MAD's energies favour large dipoles more than r²SCAN's do, so it probably exaggerates differences between layers. The slab's free faces can set its gap. The melt's height is fixed by an assumed volume for each oxide, which the added thickness mostly repeats.", "note": "This is one small glass. Its step scatters from glass to glass by 0.6 to 1.2 V, depending on the layer, so only the mean of many is a prediction. A state's shares are as our DFT code divides it among the atoms, and another division would give other shares.", "caution": "Some of these results are doubtful; see the notes after them.", "zero_of_the_shifts": "The blank only adds HfO₂ to HfO₂, which should shift nothing, yet its vacuum step lies 0.26 ± 0.05 V from that of the stack with no layer, for an unknown cause. So the zero of these shifts is unsure by about that much, and those from the blank were mostly more negative than the measured ones. This layer's mean shift is negative from the blank and positive from the stack with no layer, so the calculation doesn't show which way it moves a threshold.", "threshold_shift_of_all_cells_V": {"mean": -0.208, "standard_error": 0.078, "cells": 127, "mean_from_the_stack_with_no_layer": 0.052}, "r2SCAN": {"vacuum_step_hafnia_less_silica_eV": -0.187, "slab_gap_eV": 4.047, "highest_filled_state_shares": {"O": 0.95, "Si": 0.0, "Hf": 0.05, "B": 0.0, "Sm": 0.0}, "lowest_empty_state_shares": {"O": 0.59, "Si": 0.15, "Hf": 0.04, "B": 0.02, "Sm": 0.22}, "threshold_shift_V": -0.547, "largest_force_left_eV_per_angstrom": 0.108, "dopants": {"B": {"effective_coordination_number": 3.27, "oxygen_bond_angstrom": 1.404, "share_of_its_oxygens_on_Si": 0.33, "share_of_its_oxygens_on_Hf": 0.61}, "Sm": {"effective_coordination_number": 5.31, "oxygen_bond_angstrom": 2.346, "share_of_its_oxygens_on_Si": 0.38, "share_of_its_oxygens_on_Hf": 0.46}}, "Si_O_Si_bridges": 42, "oxygens_on_one_Si": 12, "O_O_bonds": 0}, "structure_from_the_learned_potentials": {"cell_angstrom": [10.5, 10.5, 29.0], "elements": "O O Si O O O O O O O Si O O O Si Si O O Si Si O O Si Si O O Si O Si Si O Si Si Si Si Si O Si Si O Si O Si O O O O O Si O O O O O O Si O O O O O O O Si O O Si O O O O O O Hf Hf Hf O O O Hf O O O O O Hf O O O Hf Hf Hf O O O Hf O O O O O Hf O O O O O O O Hf O O O O Hf O Hf O O Hf Hf O O O Hf O O O O O Hf O Hf Hf Hf Hf O Hf O O O Hf O Hf B O O B B B O O O O O B B Sm O Sm O O O O", "tags": "10100010110100101111011010000011100011111111101011110000100000100001011122112221211122111112122221211212212122121111121221112222222111121112222111111111111111111111", "positions_angstrom": [[8.55, 8.886, 10.116], [10.096, 2.97, 6.187], [1.149, 9.872, 11.361], [10.276, 7.886, 8.31], [8.275, 9.634, 7.667], [0.673, 5.413, 7.428], [8.271, 4.609, 10.578], [6.567, 9.819, 5.522], [1.122, 6.31, 9.887], [1.34, 0.882, 11.997], [7.968, 6.648, 6.536], [5.811, 6.61, 13.352], [10.433, 0.871, 7.731], [6.603, 4.826, 8.528], [6.356, 7.368, 12.056], [10.237, 1.318, 6.177], [3.772, 2.261, 11.176], [10.066, 1.766, 13.622], [7.504, 1.534, 11.712], [2.312, 5.612, 10.741], [8.426, 7.992, 5.68], [6.328, 4.057, 14.562], [6.604, 7.749, 17.023], [3.906, 7.888, 8.086], [3.486, 6.71, 10.953], [9.047, 0.356, 5.552], [1.273, 0.52, 8.562], [5.052, 3.951, 6.706], [8.095, 9.594, 6.054], [8.754, 8.41, 8.618], [5.687, 3.842, 10.871], [3.819, 8.282, 10.999], [3.14, 2.744, 9.759], [2.573, 0.771, 6.022], [4.541, 2.48, 7.157], [5.128, 10.182, 6.187], [2.627, 9.212, 11.709], [0.61, 2.297, 12.517], [8.716, 9.173, 11.691], [7.808, 8.035, 12.403], [6.704, 4.893, 10.173], [5.219, 8.532, 11.764], [2.208, 4.618, 13.692], [2.766, 4.31, 9.885], [3.643, 4.999, 14.345], [2.347, 10.496, 7.458], [7.469, 2.588, 12.987], [4.578, 6.407, 7.937], [9.259, 3.392, 10.18], [0.016, 3.19, 11.287], [6.429, 6.394, 10.76], [8.429, 2.025, 10.451], [7.896, 7.128, 8.105], [5.435, 1.147, 6.869], [3.135, 2.264, 6.361], [9.962, 4.317, 7.149], [8.123, 0.1, 12.125], [4.354, 2.448, 8.764], [2.32, 7.533, 7.847], [6.473, 6.124, 6.179], [8.878, 5.3, 6.426], [1.109, 0.936, 5.342], [3.998, 8.722, 9.467], [0.96, 6.769, 8.322], [9.624, 3.639, 8.596], [4.681, 8.892, 7.072], [5.628, 5.337, 7.329], [1.852, 1.868, 9.301], [3.78, 10.468, 5.263], [10.344, 9.154, 11.999], [1.899, 5.27, 12.241], [0.984, 9.973, 9.761], [5.714, 5.622, 21.726], [6.968, 2.12, 23.308], [8.453, 3.509, 18.339], [3.083, 3.981, 18.371], [8.437, 5.624, 21.913], [5.714, 2.12, 21.726], [5.676, 0.371, 23.683], [10.129, 4.508, 15.986], [5.675, 7.376, 23.682], [1.872, 0.436, 20.061], [1.964, 2.95, 13.25], [8.467, 3.477, 16.395], [0.422, 3.872, 23.674], [9.553, 7.372, 22.201], [1.93, 7.6, 16.427], [10.244, 7.354, 20.008], [6.852, 4.067, 19.376], [3.289, 0.324, 18.572], [0.624, 8.969, 15.925], [6.971, 9.118, 23.308], [4.236, 2.247, 18.138], [3.189, 2.123, 21.922], [5.717, 9.117, 21.724], [9.551, 3.872, 22.2], [0.422, 0.371, 23.675], [4.412, 0.243, 14.795], [8.438, 9.121, 21.914], [4.429, 3.949, 20.076], [4.351, 7.197, 19.884], [4.301, 7.375, 22.212], [7.319, 7.018, 15.701], [8.118, 7.37, 23.731], [2.863, 3.872, 23.734], [2.105, 5.941, 18.632], [5.675, 3.874, 23.683], [9.686, 3.758, 20.073], [8.116, 3.872, 23.726], [1.713, 9.121, 23.308], [1.043, 4.958, 14.665], [0.421, 7.372, 23.675], [9.518, 8.009, 15.318], [1.718, 3.681, 19.814], [5.693, 2.257, 19.579], [10.086, 2.173, 17.94], [0.635, 1.962, 19.698], [0.464, 5.616, 21.718], [5.056, 7.407, 16.452], [1.715, 5.62, 23.306], [6.97, 5.622, 23.307], [3.668, 9.806, 16.868], [4.679, 0.505, 20.005], [0.447, 2.339, 15.676], [9.552, 0.373, 22.202], [3.186, 9.124, 21.922], [2.862, 0.372, 23.737], [3.187, 5.624, 21.92], [0.461, 2.12, 21.72], [8.118, 0.37, 23.729], [4.302, 0.373, 22.213], [9.771, 0.29, 19.964], [5.624, 5.747, 19.51], [0.645, 9.179, 19.66], [3.333, 7.37, 17.814], [4.303, 3.874, 22.211], [4.447, 5.36, 17.78], [5.385, 5.736, 14.983], [9.777, 0.28, 15.555], [0.463, 9.117, 21.72], [8.434, 2.121, 21.914], [1.715, 2.121, 23.306], [2.861, 7.372, 23.735], [0.421, 5.469, 19.56], [3.436, 10.202, 15.566], [7.378, 1.697, 18.601], [9.775, 5.195, 17.896], [6.337, 3.148, 13.566], [0.898, 2.36, 17.067], [8.672, 6.943, 15.271], [1.737, 1.418, 17.718], [5.972, 1.427, 11.218], [5.104, 2.77, 12.988], [2.136, 10.146, 15.0], [7.1, 9.239, 17.256], [5.2, 2.624, 11.477], [10.224, 1.402, 14.971], [8.642, 0.153, 17.637], [6.825, 6.809, 18.328], [3.473, 1.121, 13.179], [10.433, 9.323, 17.758], [9.064, 5.736, 14.885], [2.483, 8.851, 18.912], [1.453, 3.696, 17.133]]}, "structure_after_r2SCAN": {"cell_angstrom": [10.5, 10.5, 29.0], "elements": "O O Si O O O O O O O Si O O O Si Si O O Si Si O O Si Si O O Si O Si Si O Si Si Si Si Si O Si Si O Si O Si O O O O O Si O O O O O O Si O O O O O O O Si O O Si O O O O O O Hf Hf Hf O O O Hf O O O O O Hf O O O Hf Hf Hf O O O Hf O O O O O Hf O O O O O O O Hf O O O O Hf O Hf O O Hf Hf O O O Hf O O O O O Hf O Hf Hf Hf Hf O Hf O O O Hf O Hf B O O B B B O O O O O B B Sm O Sm O O O O", "tags": "10100010110100101111011010000011100011111111101011110000100000100001011122112221211122111112122221211212212122121111121221112222222111121112222111111111111111111111", "positions_angstrom": [[8.497, 8.85, 10.114], [10.096, 2.97, 6.187], [1.092, 9.788, 11.311], [10.276, 7.886, 8.31], [8.275, 9.634, 7.667], [0.673, 5.413, 7.428], [8.237, 4.554, 10.578], [6.567, 9.819, 5.522], [1.1, 6.305, 9.881], [1.282, 0.799, 11.907], [7.968, 6.648, 6.536], [5.745, 6.433, 13.334], [10.433, 0.871, 7.731], [6.603, 4.826, 8.528], [6.297, 7.263, 12.092], [10.237, 1.318, 6.177], [3.748, 2.223, 11.142], [9.961, 1.697, 13.42], [7.475, 1.461, 11.699], [2.282, 5.57, 10.712], [8.426, 7.992, 5.68], [6.222, 3.885, 14.605], [6.432, 7.541, 16.946], [3.906, 7.888, 8.086], [3.464, 6.656, 10.915], [9.047, 0.356, 5.552], [1.273, 0.52, 8.562], [5.052, 3.951, 6.706], [8.095, 9.594, 6.054], [8.754, 8.41, 8.618], [5.67, 3.785, 10.866], [3.801, 8.218, 10.996], [3.129, 2.732, 9.745], [2.573, 0.771, 6.022], [4.541, 2.48, 7.157], [5.128, 10.182, 6.187], [2.582, 9.146, 11.67], [0.582, 2.228, 12.404], [8.655, 9.084, 11.699], [7.756, 7.939, 12.405], [6.674, 4.848, 10.18], [5.162, 8.449, 11.832], [2.109, 4.492, 13.628], [2.743, 4.294, 9.83], [3.521, 4.853, 14.316], [2.347, 10.496, 7.458], [7.418, 2.496, 12.987], [4.578, 6.407, 7.937], [9.231, 3.351, 10.162], [0.027, 3.161, 11.195], [6.384, 6.347, 10.755], [8.424, 1.971, 10.459], [7.896, 7.128, 8.105], [5.435, 1.147, 6.869], [3.135, 2.264, 6.361], [9.962, 4.317, 7.149], [8.057, 0.011, 12.118], [4.354, 2.448, 8.764], [2.32, 7.533, 7.847], [6.473, 6.124, 6.179], [8.878, 5.3, 6.426], [1.109, 0.936, 5.342], [4.032, 8.693, 9.481], [0.96, 6.769, 8.322], [9.624, 3.639, 8.596], [4.681, 8.892, 7.072], [5.628, 5.337, 7.329], [1.84, 1.856, 9.294], [3.78, 10.468, 5.263], [10.299, 9.064, 11.965], [1.864, 5.2, 12.192], [0.962, 9.925, 9.712], [5.476, 5.388, 21.534], [6.731, 1.886, 23.116], [8.255, 3.307, 18.16], [2.902, 3.748, 18.18], [8.199, 5.39, 21.721], [5.477, 1.887, 21.534], [5.439, 0.137, 23.49], [9.934, 4.294, 15.812], [5.437, 7.143, 23.49], [1.665, 0.213, 19.883], [1.92, 2.844, 13.162], [8.305, 3.207, 16.205], [0.184, 3.639, 23.482], [9.315, 7.138, 22.009], [1.765, 7.387, 16.24], [10.037, 7.125, 19.791], [6.638, 3.852, 19.171], [3.072, 0.107, 18.419], [0.505, 8.76, 15.716], [6.733, 8.885, 23.116], [4.063, 2.016, 17.941], [2.951, 1.889, 21.73], [5.48, 8.883, 21.532], [9.314, 3.638, 22.008], [0.185, 0.138, 23.483], [4.414, -0.002, 14.787], [8.201, 8.887, 21.722], [4.218, 3.717, 19.882], [4.127, 6.954, 19.682], [4.063, 7.141, 22.02], [7.179, 6.781, 15.662], [7.881, 7.136, 23.539], [2.626, 3.638, 23.542], [1.915, 5.707, 18.444], [5.438, 3.641, 23.491], [9.47, 3.544, 19.877], [7.878, 3.638, 23.534], [1.476, 8.887, 23.116], [0.878, 4.796, 14.525], [0.184, 7.138, 23.483], [9.33, 7.83, 15.213], [1.52, 3.454, 19.619], [5.497, 2.027, 19.396], [9.934, 2.003, 17.749], [0.432, 1.738, 19.525], [0.227, 5.382, 21.526], [4.899, 7.213, 16.356], [1.477, 5.386, 23.114], [6.733, 5.388, 23.115], [3.495, 9.512, 16.764], [4.474, 0.284, 19.818], [0.305, 2.145, 15.497], [9.314, 0.139, 22.01], [2.949, 8.891, 21.73], [2.625, 0.139, 23.545], [2.95, 5.39, 21.728], [0.224, 1.886, 21.528], [7.88, 0.137, 23.537], [4.065, 0.139, 22.021], [9.565, 0.073, 19.751], [5.42, 5.508, 19.356], [0.42, 8.956, 19.473], [3.138, 7.157, 17.688], [4.066, 3.641, 22.019], [4.285, 5.119, 17.578], [5.261, 5.559, 14.976], [9.706, 0.06, 15.216], [0.226, 8.884, 21.528], [8.197, 1.888, 21.722], [1.478, 1.888, 23.114], [2.623, 7.138, 23.543], [0.226, 5.244, 19.37], [3.377, 9.942, 15.464], [7.199, 1.507, 18.444], [9.573, 4.991, 17.696], [6.272, 3.024, 13.573], [0.725, 2.18, 16.9], [8.51, 6.747, 15.167], [1.58, 1.236, 17.534], [5.949, 1.361, 11.178], [5.061, 2.658, 12.964], [2.114, 9.921, 14.812], [6.846, 9.052, 17.119], [5.17, 2.556, 11.463], [10.118, 1.237, 14.738], [8.456, -0.017, 17.342], [6.66, 6.616, 18.252], [3.446, 0.884, 13.119], [10.338, 9.173, 17.524], [8.893, 5.553, 14.716], [2.268, 8.616, 18.777], [1.263, 3.518, 16.958]]}, "notes_on_the_results": {"known_limit": "Where our DFT code holds a lanthanide's 4f shell in the core, it uses pslibrary's PAW files with an added f projector. That projector was set by agreement with VASP, so a repeat in VASP isn't wholly independent. "}, "run_times": ["melt and quench of 2 cells with the learned potential PET-MAD, 64 runs (164 atoms): 2,184 to 7,458 s each on 4 vCPUs (AMD EPYC, Intel Xeon).", "r²SCAN relaxation in our DFT code, 128 runs (164 atoms): 127 to 865 s each on 16 vCPUs (AMD EPYC, Intel Xeon).", "HSE06 single point in our DFT code, 4 runs (164 atoms): 640 to 742 s each on 16 vCPUs (AMD EPYC, Intel Xeon)."]}